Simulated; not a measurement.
{"formula": "ThSe2", "space_group": "Pnma", "property": "Seebeck coefficient against doping and temperature", "of": {"carriers": "electrons"}, "method": {"name": "Boltzmann equation at a constant relaxation time, on HSE06's bands with spin–orbit coupling, as our own script fitted them to its levels and r²SCAN's", "program": "The DFT code and BoltzTraP2 26.3.1", "known_error": "In our tests on 16 doped crystals with gaps under 1 eV in r²SCAN, it missed 66 measured coefficients by 20 μV/K in the median, and nine in ten by under 70. Our checks add no k-points between the lines that a note describes, so a value can occasionally be off by several times what they show, above all where many bands cross near an edge, as in a supercell."}, "notes": ["Each mass is that of one parabolic band with as many electrons and the same conductivity or Seebeck coefficient.", "The values without an axis are for grains of all orientations side by side.", "While one sign of carrier conducts, the coefficient depends on how the relaxation time changes with energy, and not on its length. The second set of values has scattering in proportion to the density of states, which in doped crystals missed measurements by more, nearly always falling short, and sometimes had the wrong sign.", "The highest power factor is sought among the dopings of 10¹⁷ to 10²¹ per cm³ that give the coefficient the carriers' own sign, and leave the Fermi level within 0.5 eV of the gap.", "Doping only moves the Fermi level in the static crystal's bands, which is crude at 10²¹ per cm³. Phonon drag and polarons are left out, and whether the crystal can be so doped or so heated isn't calculated.", "The remaining notes are on the crystal's structure and ground state.", "With spin–orbit coupling a gap in r²SCAN+rVV10 is usually too narrow, so it needn't be nearer the real one than the gap without."], "caution": "Some of these results are doubtful; see the notes after them.", "structure": {"cell": {"a": 7.599, "b": 4.428, "c": 9.077}, "sites": [["Th", "4c", 0.2518, 0.25, 0.1213], ["Se", "4c", 0.0289, 0.25, 0.8357], ["Se", "4c", 0.1405, 0.25, 0.4298]], "relaxed_in": "r²SCAN+rVV10", "starting_structure": "a measured one from the Crystallography Open Database"}, "values": {"net_doping_per_cm3": [1e+18, 1e+19, 1e+20, 1e+21], "seebeck_coefficient_microvolt_per_K": {"300 K": [-439, -245, -80, null], "600 K": [-521, -324, -139, null], "900 K": [-555, -372, -182, null]}, "seebeck_coefficient_with_scattering_by_density_of_states_microvolt_per_K": {"300 K": [-401, -211, -57, null], "600 K": [-482, -286, -106, null], "900 K": [-519, -330, -142, null]}, "seebeck_coefficient_by_axis_microvolt_per_K": {"a": {"300 K": [-437, -243, -78, null], "600 K": [-518, -321, -137, null], "900 K": [-553, -368, -178, null]}, "b": {"300 K": [-435, -242, -82, null], "600 K": [-522, -326, -144, null], "900 K": [-556, -378, -190, null]}, "c": {"300 K": [-444, -249, -80, null], "600 K": [-522, -325, -138, null], "900 K": [-556, -370, -180, null]}}, "conductivity_over_relaxation_time_1e18_per_ohm_m_s": {"300 K": [0.045, 0.46, 4.8, null], "600 K": [0.047, 0.47, 4.7, null], "900 K": [0.047, 0.46, 4.6, null]}, "conductivity_over_relaxation_time_by_axis_1e18_per_ohm_m_s": {"a": {"300 K": [0.048, 0.49, 5.0, null], "600 K": [0.049, 0.49, 4.8, null], "900 K": [0.048, 0.48, 4.7, null]}, "b": {"300 K": [0.035, 0.35, 3.6, null], "600 K": [0.036, 0.36, 3.6, null], "900 K": [0.037, 0.36, 3.6, null]}, "c": {"300 K": [0.052, 0.53, 5.7, null], "600 K": [0.055, 0.55, 5.6, null], "900 K": [0.055, 0.54, 5.4, null]}}, "undoped_seebeck_coefficient_microvolt_per_K": {"600 K": -2, "900 K": -14}, "undoped_seebeck_coefficient_with_scattering_by_density_of_states_microvolt_per_K": {"600 K": -94, "900 K": -226}, "undoped_seebeck_coefficient_by_axis_microvolt_per_K": {"a": {"600 K": -110, "900 K": -46}, "b": {"600 K": 141, "900 K": 96}, "c": {"600 K": -23, "900 K": -75}}, "undoped_conductivity_over_relaxation_time_1e18_per_ohm_m_s": {"600 K": 0.00015, "900 K": 0.0086}, "undoped_conductivity_over_relaxation_time_by_axis_1e18_per_ohm_m_s": {"a": {"600 K": 0.00015, "900 K": 0.0085}, "b": {"600 K": 0.00014, "900 K": 0.0078}, "c": {"600 K": 0.00018, "900 K": 0.0096}}, "undoped_carriers_of_each_sign_per_cm3": {"600 K": 1700000000000000.0, "900 K": 1e+17}, "fermi_level_above_the_conduction_band_bottom_eV": {"300 K": [-0.07, 0.0, 0.12, null], "600 K": [-0.18, -0.06, 0.1, null], "900 K": [-0.32, -0.14, 0.08, null]}, "conductivity_mass_in_electron_masses": {"300 K": [0.62, 0.62, 0.59, null], "600 K": [0.61, 0.6, 0.6, null], "900 K": [0.61, 0.61, 0.62, null]}, "seebeck_mass_in_electron_masses": {"300 K": [0.66, 0.65, 0.6, null], "600 K": [0.62, 0.62, 0.59, null], "900 K": [0.6, 0.6, 0.59, null]}, "highest_power_factor_over_relaxation_time_1e10_W_per_m_K2_s": {"300 K": 3.6, "600 K": 9.1, "900 K": 16}, "doping_at_that_power_factor_per_cm3": {"300 K": 4e+19, "600 K": 9e+19, "900 K": 2e+20}, "seebeck_coefficient_at_that_power_factor_microvolt_per_K": {"300 K": -138, "600 K": -145, "900 K": -143}, "gap_of_these_bands_eV": 1.03}, "ground_state": {"method": "r²SCAN+rVV10", "program": "dft", "energy_above_hull_meV_per_atom": 0, "magnetic_order": "none"}, "notes_on_the_results": {"notes": ["The bands are r²SCAN's, corrected by a fit to HSE06's own levels at 38 k-points. Near the edges the fit misses a point that is left out of it by about 6 meV, on average.", "The bands have a gap of 1.03 eV, against a gap of 0.79 eV in r²SCAN with spin–orbit coupling. HSE06 places f bands only roughly, so these results would be unreliable if the narrow f bands of Th lay near a band edge, which this calculation doesn't tell.", "Within 0.3 eV of their bottom, the conduction bands have minima at Γ (one valley).", "The sums count the calculated bands' states within 1.2 eV of the band edges, with BoltzTraP2's limit on the Fermi function's argument (fd._FD_XMAX) set to 60. For the second set, our script finds the mean squared velocity at each energy in bins of 0.005 meV, on up to eight randomly shifted k-meshes.", "BoltzTraP2 interpolated the bands from 749 k-points that symmetry leaves distinct, and misses further points near the edges by about 1 meV. The crystal's lattice planes lie up to 9.1 Å apart, so each k-point near a band edge was put on a line of 16 across the zone, at right angles to those planes. As a check, the sums were repeated with lines of half as many, and with a Fourier series that is smoother from one line to the next, each time with other random shifts. That changes the given tables of Seebeck coefficients and conductivities by 3% or less, with a coefficient's size taken as at least 86 μV/K and at most 500.", "The undoped crystal's own electrons and holes change the coefficient by 10 μV/K or more up to 10¹⁸ per cm³ at 900 K, and the second set's often at heavier doping and lower temperature too. Those values hang on the gap, and on giving electrons and holes the same relaxation time.", "The undoped values hang on the gap, and the coefficient above all on the assumption that electrons and holes have the same relaxation time. At 600 K they hold only for a perfect crystal, since a real one's defects can outnumber so few carriers. At 300 K so few carriers cross the gap that they aren't given.", "A null Seebeck coefficient at one doping is where the Fermi level would lie over 0.5 eV beyond the gap, which wasn't calculated.", "The remaining notes are on the crystal's structure and ground state.", "At its size, the gap in r²SCAN+rVV10 is typically 20 to 40% too narrow, by our tests, and can be under half the real one."]}, "run_times": {"this_property": ["r²SCAN single point, 2 runs (12 atoms): 11 s (45 k-points) and 20 s (120 k-points) on 4 vCPUs (AMD EPYC).", "r²SCAN single point with band energies (12 atoms, 72 k-points, bands at 102 k-points): 14 s on 16 vCPUs (AMD EPYC).", "r²SCAN single point with band energies (12 atoms, 72 k-points, bands at 4 k-points): 16 s on 4 vCPUs (AMD EPYC).", "r²SCAN+SOC single point with band energies, 13 runs (12 atoms, 60 k-points): from 20 s (bands at 18 k-points) to 7.6 min (bands at 74 k-points) on 16 vCPUs, summing to 27 min.", "Gaussian-process model of a hybrid's correction to the bands, 3 runs: 1 s each on 4 vCPUs (Intel Xeon), summing to 3 s.", "HSE06+SOC single point with band energies, 4 runs (12 atoms, 18 k-points, light settings): from 85 s to 3.4 min (both of those: bands at 9 k-points) on 32 vCPUs (AMD EPYC), summing to 8.7 min.", "BoltzTraP2, band interpolation and Boltzmann transport, 3 runs (12 atoms, 8 bands): from 9 s (397 irreducible k-points) to 11 s (749 irreducible k-points) on 4 vCPUs (AMD EPYC), summing to 29 s.", "BoltzTraP2, band interpolation and search for valleys (12 atoms, 8 bands, 166 irreducible k-points): 3 s on 4 vCPUs (AMD EPYC).", "Together these used 12 vCPU-hours."]}}